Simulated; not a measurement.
{"material": "amorphous Sr₀.₈Al₀.₂O₀.₆₇N₀.₂₉ on GaAs", "family": "amorphous insulators on silicon, germanium and other cubic channels", "design": {"channel": "GaAs", "host": "Sr", "guest": "Al", "share": 0.2, "nitrogen": 0.3}, "what": "one cell of amorphous Sr₀.₈Al₀.₂O₀.₆₇N₀.₂₉", "formula": "Al11Sr44N15O38", "method": "Quenched from the melt with the learned potential PET-MAD, which also gave the vibrations, and relaxed with its cell in r²SCAN (our DFT code). The gap with vibrations is from one snapshot, so its difference from the gap at rest is noisy. A gap is at Γ. It passes over one filled level for every 20 anions, and up to as many empty ones that are spread over fewer than ten atoms. The optical permittivity is from r²SCAN in VASP.", "check_against_measurements": {"summary": "This method failed its check, against internal photoemission from one group on 12 channels and photoemission from seven groups on silicon. Between channels, a change in the insulator's conduction edge over the channel's valence edge was 0.68 eV off (root mean square), where 0.5 was allowed and predicting no change gives 0.70. A change of insulator was 0.69 eV off for electrons, against 0.64, and 0.87 for holes, against 0.92. Without silica, both were about twice as far off as predicting no change. Against internal photoemission, the conduction edges of insulators other than silica lay 0.5 eV too low on silicon, on average, and 0.5 eV too high on germanium. Barriers for holes were 0.7 eV too high on average, and Al₂O₃'s and HfO₂'s on silicon 0.9 to 2.3 eV too high. Nine of the alloy channels weren't compared, SiGe among them. The channel's gap, which the barrier for electrons subtracts, is unchecked, as are the density, the permittivity and the bonds.", "properties": {}}, "caveats": ["By our own rule, a cell is partly crystallised if its cations' strongest Bragg peak is over half a perfect crystal's. Glassy ones have 0.15 to 0.4 of it, and some lie between.", "The hybrid's gaps of these glasses can miss those of real films by about 2 eV either way. Silica's is 9.9 eV against a measured 8.9 (Afanas'ev and Stesmans, 2000)."], "quench_ps": 13.8, "partly_crystallised": false, "gap_ev": {"r2scan": 1.721, "hse06": 2.417, "dielectric_dependent_pbe0": 3.199, "dielectric_dependent_pbe0_with_vibrations": 2.998}, "cations": {"Al": {"anions_around": 3.727, "median_bond_angstrom": 1.814}, "Sr": {"anions_around": 5.182, "median_bond_angstrom": 2.543}}, "largest_force_left_ev_angstrom": 0.68, "structure_from_learned_potential": {"lattice_angstrom": [[12.592, 0.0, 0.0], [0.0, 12.592, 0.0], [0.0, 0.0, 12.592]], "sites_fractional": [["N", 0.9662, 0.188, 0.5841], ["O", 0.463, 0.5842, 0.5221], ["Al", 0.6223, 0.6873, 0.1885], ["O", 0.7326, 0.5165, 0.5647], ["O", 0.4983, 0.2908, 0.3761], ["Sr", 0.4014, 0.758, 0.9901], ["O", 0.8824, 0.4374, 0.9527], ["Sr", 0.7367, 0.9051, 0.6048], ["N", 0.0588, 0.036, 0.7844], ["Sr", 0.1896, 0.0191, 0.2792], ["N", 0.342, 0.9155, 0.3845], ["Sr", 0.1054, 0.4609, 0.5684], ["O", 0.1428, 0.1071, 0.0986], ["Sr", 0.1073, 0.7652, 0.7216], ["Sr", 0.8559, 0.414, 0.4715], ["Sr", 0.7356, 0.8474, 0.3598], ["Sr", 0.4851, 0.3715, 0.5649], ["Sr", 0.4513, 0.0835, 0.3965], ["Sr", 0.2459, 0.781, 0.24], ["O", 0.002, 0.6656, 0.8659], ["Sr", 0.3794, 0.5711, 0.2575], ["Sr", 0.0662, 0.4937, 0.2976], ["Sr", 0.36, 0.5327, 0.732], ["Sr", 0.8562, 0.6729, 0.5736], ["Sr", 0.5053, 0.0482, 0.8444], ["Al", 0.3885, 0.2915, 0.2863], ["N", 0.7505, 0.6816, 0.2537], ["Sr", 0.679, 0.1682, 0.7227], ["Sr", 0.1461, 0.2794, 0.1778], ["N", 0.9504, 0.3111, 0.1544], ["Sr", 0.156, 0.9289, 0.0153], ["Sr", 0.6717, 0.0656, 0.0707], ["Sr", 0.3589, 0.1065, 0.0815], ["Al", 0.9404, 0.2887, 0.6919], ["Al", 0.9677, 0.4339, 0.073], ["O", 0.3273, 0.1135, 0.8904], ["O", 0.5335, 0.0831, 0.2181], ["O", 0.904, 0.8112, 0.7167], ["O", 0.8912, 0.0917, 0.9964], ["Al", 0.8348, 0.3127, 0.2409], ["N", 0.4699, 0.7157, 0.8018], ["N", 0.3972, 0.3886, 0.1828], ["Sr", 0.2938, 0.256, 0.7458], ["Al", 0.8823, 0.7293, 0.8284], ["Sr", 0.496, 0.8182, 0.4812], ["Sr", 0.7654, 0.4556, 0.7456], ["O", 0.8566, 0.2339, 0.3636], ["Al", 0.8236, 0.5597, 0.239], ["Al", 0.9783, 0.2102, 0.435], ["O", 0.6194, 0.9803, 0.4557], ["Sr", 0.489, 0.9019, 0.1893], ["O", 0.7835, 0.9757, 0.2183], ["N", 0.1364, 0.8315, 0.5089], ["Sr", 0.2491, 0.9991, 0.7556], ["O", 0.0683, 0.2714, 0.7593], ["O", 0.1978, 0.1265, 0.6237], ["O", 0.6712, 0.7448, 0.5305], ["O", 0.567, 0.4487, 0.7344], ["Sr", 0.5977, 0.3542, 0.2137], ["Sr", 0.0503, 0.4758, 0.8401], ["O", 0.537, 0.9418, 0.0008], ["Sr", 0.2991, 0.4674, 0.0262], ["O", 0.2915, 0.3778, 0.5867], ["N", 0.7657, 0.4375, 0.2882], ["Sr", 0.0882, 0.6525, 0.0521], ["O", 0.0433, 0.1013, 0.3758], ["Sr", 0.0068, 0.9725, 0.5311], ["Sr", 0.8727, 0.8212, 0.1302], ["N", 0.0678, 0.8346, 0.1699], ["Sr", 0.6983, 0.1113, 0.3306], ["Sr", 0.7787, 0.5965, 0.9952], ["O", 0.8826, 0.8467, 0.4697], ["O", 0.526, 0.7188, 0.2878], ["Sr", 0.9403, 0.0927, 0.1832], ["O", 0.4905, 0.2157, 0.7059], ["Al", 0.0729, 0.1427, 0.6864], ["Al", 0.2666, 0.8878, 0.5043], ["O", 0.8287, 0.2687, 0.7724], ["Sr", 0.0615, 0.1753, 0.9349], ["N", 0.9325, 0.5638, 0.1463], ["Sr", 0.5119, 0.3309, 0.8637], ["O", 0.2893, 0.6492, 0.1014], ["O", 0.1821, 0.5942, 0.6792], ["N", 0.5945, 0.6833, 0.0522], ["O", 0.8347, 0.8013, 0.941], ["Sr", 0.6358, 0.8068, 0.8985], ["O", 0.3364, 0.4031, 0.8569], ["O", 0.0546, 0.3318, 0.4161], ["Sr", 0.0225, 0.7486, 0.3738], ["O", 0.9704, 0.5716, 0.4439], ["O", 0.2117, 0.61, 0.3447], ["O", 0.7359, 0.2314, 0.1745], ["N", 0.3455, 0.8496, 0.621], ["Sr", 0.8766, 0.9774, 0.844], ["O", 0.9421, 0.4256, 0.6617], ["N", 0.2938, 0.1879, 0.3004], ["Al", 0.3659, 0.7926, 0.7493], ["O", 0.6297, 0.1884, 0.9184], ["O", 0.2637, 0.8254, 0.8435], ["Sr", 0.6329, 0.5853, 0.4201], ["O", 0.7732, 0.6436, 0.7979], ["Sr", 0.806, 0.2614, 0.976], ["N", 0.1096, 0.4412, 0.0339], ["Sr", 0.2136, 0.2359, 0.4732], ["O", 0.3149, 0.9197, 0.118], ["Sr", 0.5963, 0.6289, 0.6748], ["Sr", 0.2776, 0.6502, 0.5174], ["O", 0.6878, 0.9833, 0.7688]]}, "structure_after_r2scan": {"lattice_angstrom": [[12.75, -0.035, -0.666], [-0.035, 12.574, 0.302], [-0.666, 0.302, 12.178]], "sites_fractional": [["N", 0.9545, 0.1833, 0.5948], ["O", 0.463, 0.5825, 0.456], ["Al", 0.6142, 0.713, 0.1396], ["O", 0.6802, 0.4583, 0.5454], ["O", 0.542, 0.26, 0.3727], ["Sr", 0.4099, 0.8075, 0.0196], ["O", 0.871, 0.4391, 0.9432], ["Sr", 0.742, 0.8917, 0.5855], ["N", 0.0696, 0.049, 0.8209], ["Sr", 0.1899, 0.0198, 0.2991], ["N", 0.336, 0.8882, 0.3992], ["Sr", 0.1014, 0.4628, 0.5604], ["O", 0.151, 0.1294, 0.1052], ["Sr", 0.1289, 0.7476, 0.7433], ["Sr", 0.8242, 0.3973, 0.4622], ["Sr", 0.7211, 0.8424, 0.3351], ["Sr", 0.5046, 0.3627, 0.5287], ["Sr", 0.4602, 0.0687, 0.5078], ["Sr", 0.258, 0.7848, 0.2385], ["O", 0.0056, 0.6711, 0.8705], ["Sr", 0.3301, 0.5289, 0.3108], ["Sr", 0.041, 0.4807, 0.3003], ["Sr", 0.4693, 0.5676, 0.8672], ["Sr", 0.8618, 0.6705, 0.56], ["Sr", 0.5107, 0.045, 0.7936], ["Al", 0.418, 0.2322, 0.2907], ["N", 0.7412, 0.6852, 0.2143], ["Sr", 0.7073, 0.1637, 0.704], ["Sr", 0.15, 0.2838, 0.1998], ["N", 0.9406, 0.3099, 0.1552], ["Sr", 0.1186, 0.9585, 0.0306], ["Sr", 0.6363, 0.0633, 0.0639], ["Sr", 0.3399, 0.1353, 0.056], ["Al", 0.9419, 0.2948, 0.6886], ["Al", 0.9589, 0.4352, 0.0701], ["O", 0.3672, 0.1495, 0.8624], ["O", 0.501, 0.1461, 0.1844], ["O", 0.9123, 0.8248, 0.7078], ["O", 0.9028, 0.0744, 0.0088], ["Al", 0.8213, 0.3168, 0.228], ["N", 0.4595, 0.6991, 0.6983], ["N", 0.3698, 0.3558, 0.212], ["Sr", 0.2675, 0.3061, 0.7641], ["Al", 0.8865, 0.7338, 0.8179], ["Sr", 0.4908, 0.7852, 0.4902], ["Sr", 0.7758, 0.4479, 0.7579], ["O", 0.8527, 0.2307, 0.3598], ["Al", 0.8286, 0.5681, 0.2472], ["Al", 0.9777, 0.2062, 0.4447], ["O", 0.6065, 0.9703, 0.4336], ["Sr", 0.4562, 0.9642, 0.2628], ["O", 0.7636, 0.9842, 0.2111], ["N", 0.1523, 0.8372, 0.5565], ["Sr", 0.256, 0.0097, 0.7772], ["O", 0.0716, 0.2863, 0.7637], ["O", 0.1916, 0.1486, 0.6495], ["O", 0.68, 0.7225, 0.5044], ["O", 0.5967, 0.4606, 0.7921], ["Sr", 0.575, 0.3466, 0.1782], ["Sr", 0.0436, 0.4864, 0.8381], ["O", 0.5386, 0.93, 0.9527], ["Sr", 0.2931, 0.4665, 0.0475], ["O", 0.304, 0.3899, 0.5814], ["N", 0.7517, 0.4391, 0.2632], ["Sr", 0.0798, 0.6529, 0.0671], ["O", 0.044, 0.1003, 0.391], ["Sr", 0.007, 0.9599, 0.5516], ["Sr", 0.8706, 0.8366, 0.126], ["N", 0.0679, 0.8358, 0.1889], ["Sr", 0.6761, 0.1306, 0.3304], ["Sr", 0.7709, 0.5944, 0.9961], ["O", 0.8882, 0.8373, 0.4583], ["O", 0.5347, 0.791, 0.2142], ["Sr", 0.9189, 0.0981, 0.2061], ["O", 0.5267, 0.2024, 0.6474], ["Al", 0.072, 0.1487, 0.7068], ["Al", 0.2795, 0.8869, 0.5291], ["O", 0.8515, 0.2653, 0.7837], ["Sr", 0.0343, 0.2037, 0.9504], ["N", 0.9253, 0.5614, 0.1428], ["Sr", 0.5101, 0.2958, 0.8293], ["O", 0.28, 0.6363, 0.1339], ["O", 0.1634, 0.5655, 0.7084], ["N", 0.576, 0.6732, 0.0027], ["O", 0.8335, 0.7968, 0.9288], ["Sr", 0.6406, 0.8118, 0.8618], ["O", 0.3759, 0.4049, 0.8973], ["O", 0.0558, 0.3237, 0.4266], ["Sr", 0.0462, 0.7474, 0.3863], ["O", 0.9056, 0.5732, 0.3905], ["O", 0.1755, 0.5811, 0.4053], ["O", 0.7248, 0.2314, 0.1576], ["N", 0.3827, 0.9315, 0.6418], ["Sr", 0.8832, 0.9806, 0.8411], ["O", 0.9303, 0.4309, 0.6436], ["N", 0.3276, 0.1468, 0.3536], ["Al", 0.3836, 0.8097, 0.728], ["O", 0.6451, 0.1722, 0.8896], ["O", 0.302, 0.8118, 0.8346], ["Sr", 0.6311, 0.5753, 0.3766], ["O", 0.7851, 0.6473, 0.7615], ["Sr", 0.7998, 0.2532, 0.9779], ["N", 0.1012, 0.4385, 0.0429], ["Sr", 0.2272, 0.2351, 0.486], ["O", 0.307, 0.9393, 0.1146], ["Sr", 0.6083, 0.6, 0.6451], ["Sr", 0.3121, 0.588, 0.5842], ["O", 0.6962, 0.9756, 0.7407]]}, "run_times": ["r²SCAN and HSE06 on the channel's crystal in our DFT code (8 atoms): 46 s on 16 vCPUs (Intel Xeon).", "melt, quench and vibrations of the glass with PET-MAD, 6 runs (108 atoms): 1,659 to 2,059 s each on 4 vCPUs (AMD EPYC).", "r²SCAN relaxation of the glass in our DFT code, 5 runs (108 atoms): 147 to 1,600 s each on 16 vCPUs (AMD EPYC, Intel Xeon).", "levels of the glass in our DFT code, once with HSE06 and twice with dielectric-dependent PBE0, 5 runs (108 atoms): 513 to 756 s each on 16 vCPUs (Intel Xeon).", "r²SCAN relaxation of the glass in our DFT code, with no result: 1,129 s on 16 vCPUs (Intel Xeon).", "melt and quench of the insulator on the channel with PET-MAD, 10 runs (235 atoms): 746 to 1,341 s each on 16 vCPUs (AMD EPYC, Intel Xeon).", "r²SCAN relaxation of the stack in our DFT code, 10 runs (235 atoms): 489 to 1,813 s each on 16 vCPUs (AMD EPYC, Intel Xeon)."]}